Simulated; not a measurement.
{"formula": "Ga5P3Se3", "space_group": "Pmm2", "property": "point defect", "of": {"defect": "Se vacancy", "site": ["Se", "1b", 0, 0.5, 0.2591]}, "method": {"name": "HSE06 supercell at one k-point, with the atoms held where r²SCAN left them after a search in PBEsol, and corrected for its size", "program": "VASP 6.6.1, with our DFT code for the band gap and the permittivities, and pydefect 0.10.1 for the correction", "known_error": "Seven anion vacancies' levels were 0.5 eV from measured ones on average."}, "caution": "Some of these results are doubtful; see the notes after them.", "structure": {"cell": {"a": 3.86, "b": 11.578, "c": 5.509}, "sites": [["Ga", "1a", 0, 0, 0], ["Ga", "2g", 0, 0.3365, 0.0084], ["Ga", "2h", 0.5, 0.1632, 0.4969], ["P", "1c", 0.5, 0, 0.7516], ["P", "2g", 0, 0.1667, 0.2493], ["Se", "1b", 0, 0.5, 0.2591], ["Se", "2h", 0.5, 0.3412, 0.7306]], "relaxed_in": "r²SCAN", "starting_structure": "a calculated one, made by putting other elements into a structure from the Materials Project or the Crystallography Open Database and relaxing it with the learned potential PET-OMat"}, "values": {"host_band_gap_eV": 1.59, "stable_charges": [2, 0, -1, -2], "transition_levels": [{"charges": "+2/0", "above_valence_band_eV": 0.02, "below_conduction_band_eV": 1.57}, {"charges": "0/-1", "above_valence_band_eV": 1.08, "below_conduction_band_eV": 0.51}, {"charges": "-1/-2", "above_valence_band_eV": 1.48, "below_conduction_band_eV": 0.11}]}, "ground_state": {"method": "r²SCAN", "program": "our DFT code", "energy_above_hull_meV_per_atom": 6, "magnetic_order": "none"}, "notes_on_the_results": {"notes": ["Charges from +2 to −2 were calculated, in a supercell of 55 atoms whose images lie 9.5 Å apart. There, at one mean-value k-point, away from Γ, VASP relaxed 14 defect structures with PBEsol, and then, with r²SCAN, the best at each charge that the defect held. A relaxation stops, often at its first step in the second functional, once it is predicted to gain under 4 meV more in the first or 8 meV in the second, and that gain is counted. One that runs out of steps may have up to 50 meV left. The size correction (after Kumagai and Oba) uses a static permittivity of 10.4 to 11.9 by axis. Of two sites it is on the one that is lowest at a charge of +2, by 0.91 eV in PBEsol. Its other charges were started only there, and on another site its levels may differ.", "VASP then ran HSE06 on five of the defect's structures and on the perfect cell, with the atoms held. Those are the states that were stable in r²SCAN or might become so, and the hybrid hasn't tested any other charge. The valence-band top is the perfect cell's highest level, moved by r²SCAN's step from its k-point to the true top, and the gap of 1.6 eV is HSE06's by our DFT code.", "As the Fermi level rises through the gap, the defect's charge goes from +2 to 0, then −1, then −2. (+2/0) lies 0.02 eV above the valence-band top and 1.57 eV below the conduction-band bottom. It takes more than one electron at once (negative U), and there the charge +1 lies 0.33 eV higher. (0/−1) lies 1.08 eV above the valence-band top and 0.51 eV below the conduction-band bottom. (−1/−2) lies 1.48 eV above the valence-band top and 0.11 eV below the conduction-band bottom.", "Counting from the valence-band top, the study from r²SCAN's energies, in the same gap, has (0/−1) at 0.97 eV; (−1/−2) at 1.42 eV.", "At a charge of +2, its 2 nearest Ga (at first 2.34 Å away) move about 0.6 Å outwards. At a charge of 0, its 2 nearest Ga (at first 2.34 Å away) move about 0.35 Å inwards. At a charge of −1, with one unpaired electron and 55% of the atoms' spin on two Ga, its 2 nearest Ga (at first 2.34 Å away) move about 0.45 Å inwards. At a charge of −2, its 2 nearest Ga (at first 2.34 Å away) move about 0.6 Å inwards.", "That near the valence-band top, and at so high a charge, (+2/0) may not lie in the gap at all, given the error of the correction for the cell's size. That near the conduction-band bottom, and at so high a charge, (−1/−2) may not lie in the gap at all, given the error of the correction for the cell's size.", "The remaining notes are on the crystal's structure and ground state.", "At its size, the gap in r²SCAN is typically 20 to 40% too narrow, by our tests, and can be under half the real one."]}, "run_times": {"this_property": ["Our DFT code, r²SCAN single point (11 atoms, 32 k-points): 10 s on 4 vCPUs (AMD EPYC).", "Our DFT code, HSE06 single point with band energies (11 atoms, 64 k-points, bands at 4 k-points): 1.8 min on 16 vCPUs (AMD EPYC).", "Our DFT code, r²SCAN single point with band energies (11 atoms, 72 k-points, bands at 4 k-points): 13 s on 4 vCPUs (AMD EPYC).", "Our DFT code, r²SCAN DFPT Γ-point phonons, permittivity and Born charges with their ground state (11 atoms, 100 k-points, 384-point k-mesh for the density and further k-points of its own for the field's response): 87 s on 16 vCPUs (AMD EPYC).", "pydefect, finite-size charge corrections, 19 runs: 2 to 4 s each on 4 vCPUs, summing to 44 s.", "Its runs, timed or not, include those on the perfect crystal, and the semilocal search for the defect's structures."]}}